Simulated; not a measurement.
{"formula": "PtCu3", "space_group": "I4/mmm", "property": "Bader charges", "method": {"name": "r²SCAN, with Bader's analysis of the density", "program": "our DFT code", "known_error": "In our tests on over 100 crystals, our DFT code's and VASP's mean charges of an element differed by 0.01 e in the median, and by about 0.3 e at most, in perchlorates, where our DFT code's match a calculation with all the electrons."}, "notes": ["A Bader charge is not an oxidation state: in a salt it's usually smaller, and in an alloy it also counts how the atoms share the space.", "Our own script averages the atoms' charges, and gives any maximum of the density on a bond between two like atoms of a non-metal or metalloid to those atoms.", "Electrons between the atoms, as in an electride, count as an atom's unless the density has a maximum there.", "The values leave out spin–orbit coupling."], "caution": "The crystal's structure or ground state is in some doubt; see the notes after the results.", "values": {"mean_charges_e": {"Pt": -0.7, "Cu": 0.23}, "mean_basin_volumes_Å3": {"Pt": 17.8, "Cu": 10.8}}, "structure": {"cell": {"a": 3.731, "c": 7.199}, "sites": [["Pt", "2a", 0, 0, 0], ["Cu", "2b", 0, 0, 0.5], ["Cu", "4d", 0, 0.5, 0.25]], "relaxed_in": "r²SCAN", "starting_structure": "a calculated one from the Alexandria database"}, "ground_state": {"method": "r²SCAN", "program": "our DFT code", "energy_above_hull_meV_per_atom": 16, "magnetic_order": "none"}, "notes_on_the_results": {"notes": ["The remaining notes are on the crystal's structure and ground state.", "The crystal lies 16 meV per atom above another structure of this formula, one built by analogy with a form of PdCu₃, in space group P4/mmm.", "Another structure of this formula, one from the Materials Project in space group Pm-3m, lies 15 meV per atom below the crystal."]}, "run_times": {"this_property": ["Our DFT code, r²SCAN single point with Bader charges (4 atoms, 4,500 k-points): 44 s on 4 vCPUs (Intel Xeon)."]}}